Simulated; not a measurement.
{"formula": "InSbSe3", "space_group": "Cmc2_1", "property": "refractive index and optical absorption", "method": {"name": "r²SCAN+rVV10 by independent particles, moved to HSE06's gap, without excitons, local fields, phonons or spin–orbit coupling", "program": "dft", "known_error": "In our tests on 54 crystals with direct gaps over 1.2 eV, it missed the refractive index measured below the gap by 3% on average, while Abbe numbers were about a quarter too high, and absorption near the edge was often only half the measured."}, "notes": ["Local fields would lower the index and the absorption most for light polarised perpendicular to its layers. In our tests on four layered semiconductors, that index less the one within the layers was 0.2 to 0.6 too high, so a large birefringence may be half the real one, and a small one many times too small or of the wrong sign. If p, d or f levels of Sb form a band edge, spin–orbit coupling mixes them, which can brighten a weak or forbidden transition, though not one that parity forbids, and can shrink the spread between polarisations.", "Coordinates of k are in the reciprocal axes of the conventional cell."], "caution": "Some of these results are doubtful; see the notes after them.", "structure": {"cell": {"a": 3.953, "b": 19.818, "c": 6.822}, "sites": [["In", "4a", 0, 0.1587, 0], ["Sb", "4a", 0, 0.3515, 0.0042], ["Se", "4a", 0, 0.0749, 0.6716], ["Se", "4a", 0, 0.2541, 0.3499], ["Se", "4a", 0, 0.4169, 0.6603]], "relaxed_in": "r²SCAN+rVV10", "starting_structure": "a calculated one from the Alexandria database"}, "values": {"refractive_index_at_long_wavelengths": 3.58, "electronic_permittivity": 12.8, "refractive_index_at_589_nm": 3.79, "refractive_index_at_589_nm_by_polarisation": {"along a": 3.66, "along b": 4.22, "along c": 3.51}, "birefringence_at_long_wavelengths": 0.146, "birefringence_at_589_nm": 0.715, "abbe_number": null, "onset_of_direct_absorption_at_1_per_μm_eV": 1.44, "onset_above_band_gap_eV": 0.77, "onset_of_direct_absorption_at_10_per_μm_eV": 1.76, "direct_absorption_at_589_nm_per_μm": 24, "efficiency_of_an_ideal_solar_cell_0.5_μm_thick_by_direct_absorption_percent": 11.0}, "ground_state": {"method": "r²SCAN+rVV10", "program": "dft", "energy_above_hull_meV_per_atom": 22, "magnetic_order": "none"}, "notes_on_the_results": {"notes": ["Every transition is moved up by 0.26 eV, which makes the least direct gap 1.41 eV, as in HSE06. The band gap in HSE06 is 0.67 eV, and without phonons nothing is absorbed between the two.", "The transition across r²SCAN+rVV10's least direct gap, at a point near k = (0.13, 0, 0), is weak: its Kane energy 2|p|²/m is 0.24 eV, as a mean over polarisations (0.00 along a, 0.72 along b and 0.00 along c). The first transition at that point whose mean Kane energy is 1 eV or more lies 0.81 eV higher.", "Some polarisation reaches 1 per μm at 1.41 eV, and at 1.52 eV all of them do, a spread of 0.11 eV. By axis, it is first reached at 1.48 eV along a, 1.41 eV along b and 1.52 eV along c.", "Up to 8 eV, the mean ε₂, smoothed, has peaks of 9.2 at 2.0 eV and 22 at 3.5 eV.", "Light of 589 nm lies above the direct gap, so the index there is the real part of a complex one, which we haven't tested and which can change fast with the wavelength. The mean index doesn't rise from 656 nm to 486, where it is 4.54 and 4.29, so it has no Abbe number.", "Sunlight (AM1.5G) offers 61.1 mA/cm² above the band gap of 0.67 eV, of which a film 500 nm thick on a mirror, with no reflection at its front, absorbs 31.5 by direct transitions. With only the radiative loss of a perfect absorber with that gap, a film's efficiency would be 11.0%. With so indirect a gap a real film also absorbs with a phonon's help, as silicon does, and could be far more efficient.", "Spin–orbit coupling, which is left out, narrows the least direct gap by 0.08 eV, and may move the onsets by as much.", "The onsets share the error of HSE06's gap. In our tests on 27 semiconductors to which it gave under 1 eV, HSE06 missed the measured gap by 0.2 eV on average.", "The remaining notes are on the crystal's structure and ground state.", "The crystal lies 22 meV per atom above another structure of this formula, one from the Materials Project in space group Pnma.", "In r²SCAN+rVV10, a gap as narrow as this crystal's is often half the real one, or less."]}, "run_times": {"this_property": ["HSE06 single point with band energies (10 atoms, 80 k-points, bands at 3 k-points): 58 s on 16 vCPUs (AMD EPYC).", "r²SCAN+rVV10 single point with independent-particle optics, 2 runs (10 atoms, 135 k-points): 31 s (1 k-point for the optics, 16 empty bands) and 6.0 min (49 empty bands) on 4 vCPUs (AMD EPYC).", "Together these used 42 vCPU-minutes."]}}